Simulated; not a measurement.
{"formula": "CaTi4(PO4)6", "space_group": "R-3", "property": "surface energy and band edges", "of": {"face": "(0 0 0 1)", "termination": "Ti, with 3 O at 0.99 Å beneath it as cut"}, "method": {"name": "r²SCAN on a slab, with HSE06 for the band edges that are marked so", "program": "dft", "known_error": "In our tests on ten faces, ionisation energies were on average 0.4 eV off in HSE06 and 0.8 in r²SCAN, and up to 1.1 and 1.7 too low (MgO), and seven faces' affinities 0.3 and 0.4 eV off on average, and up to 0.9 and 1.2; the surface energy is untested."}, "notes": ["The band edges are the crystal's own, and leave out the face's states in the gap.", "The cut isn't flat, but goes round some atoms.", "The cut breaks 9.8 Ti–O (2.02 Å) bonds per nm², for the two new faces together.", "The slab is bare and stoichiometric. A learned potential (PET-OMat) chose its cut and starting positions, from which r²SCAN relaxed it, with its middle held. A reconstruction may have been missed.", "The remaining notes are on the crystal's structure and ground state.", "In a wide-gap oxide of Ti, V, Nb, Ta, Mo or W, the gap in r²SCAN is typically 0 to 15% below the measured edge of absorption, by our tests."], "caution": "Some of these results are doubtful; see the notes after them.", "values": {"surface_energy_J_per_m2": 0.77, "ionisation_energy_eV": 8.92, "electron_affinity_eV": 5.58, "ionisation_energy_hse06_eV": 9.8, "electron_affinity_hse06_eV": 5.15, "gap_at_face_eV": 3.12, "filled_surface_states_above_valence_top_eV": 0.22, "tensile_surface_stress_averaged_over_directions_N_per_m": -1.5, "outer_atoms_move_out_from_slab_middle_A": {"Ti": -1.66}}, "structure": {"cell": {"a": 8.402, "c": 22.045}, "sites": [["Ca", "3a", 0, 0, 0], ["Ti", "6c", 0, 0, 0.1479], ["Ti", "6c", 0, 0, 0.3583], ["P", "18f", 0.0055, 0.2873, 0.7477], ["O", "18f", 0.0015, 0.812, 0.1929], ["O", "18f", -0.0089, 0.8171, 0.9135], ["O", "18f", 0.0666, 0.2134, 0.6949], ["O", "18f", 0.0672, 0.2165, 0.4047]], "relaxed_in": "r²SCAN", "starting_structure": "a calculated one from the Materials Project", "slab": {"atoms": 105, "thickness_A": 22.0, "surface_cell": {"a": 8.4, "b": 8.4, "gamma": 120.0}}}, "ground_state": {"method": "r²SCAN", "program": "dft", "energy_above_hull_meV_per_atom": 0, "magnetic_order": "none"}, "notes_on_the_results": {"notes": ["Relaxing moves Ti atoms by up to 1.7 Å, so the values are of a face that has rearranged, and may no longer end as it was cut.", "The surface stress isn't converged with thickness: a thinner slab gives -1.3 N/m.", "Another cut of this face gives 1.14 J/m²."]}, "run_times": {"this_property": ["The learned potential PET-OMat, first guess at the structure, which DFT may not use (35 atoms): 9 s on 4 vCPUs (Intel Xeon).", "The learned potential PET-OMat, screening and relaxations of candidate slabs, 4 runs: from 2.5 min (at most 128 atoms, 1 face) to 12 min (at most 128 atoms, 9 faces) on 16 vCPUs (AMD EPYC), summing to 31 min.", "r²SCAN relaxation in a fixed cell, 7 runs (4 k-points, cell with vacuum): from 22 s (70 atoms, 10 steps) to 2.2 min (175 atoms, 7 steps) on 16 vCPUs (AMD EPYC), summing to 6.3 min.", "r²SCAN single point, 12 runs: from 7 s (70 atoms, 4 k-points, cell with vacuum) to 6.0 min (105 atoms, 49 k-points, cell with vacuum) on 16 vCPUs (AMD EPYC), summing to 13 min.", "r²SCAN single point, 4 runs: from 28 s (70 atoms, 4 k-points, cell with vacuum) to 34 s (35 atoms, 36 k-points) on 4 vCPUs (AMD EPYC), summing to 2.0 min.", "r²SCAN single point with band energies, 3 runs (cell with vacuum): from 37 s (105 atoms, 9 k-points, bands at 8 k-points) to 3.3 min (175 atoms, 6 k-points, bands at 17 k-points) on 16 vCPUs (AMD EPYC), summing to 4.5 min.", "r²SCAN single point with band energies (35 atoms, 16 k-points, bands at 1 k-point): 8 s on 4 vCPUs (AMD EPYC).", "HSE06 single point with band energies (35 atoms, 16 k-points, bands at 1 k-point): 29 s on 16 vCPUs (AMD EPYC).", "HSE06 single point, 3 runs (cell with vacuum): from 43 s (70 atoms, 4 k-points) to 2.0 min (105 atoms, 2 k-points) on 16 vCPUs (AMD EPYC), summing to 3.5 min.", "Together these used 16 vCPU-hours.", "These runs were for 5 cuts of its faces together."]}}